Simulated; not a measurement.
{"material": "amorphous Ta₀.₆Mg₀.₄O₁.₉ on GaN", "family": "amorphous insulators on GaN and silicon carbide", "design": {"channel": "GaN", "host": "Ta", "guest": "Mg", "share": 0.4, "nitrogen": 0}, "what": "one cell of amorphous Ta₀.₆Mg₀.₄O₁.₉", "formula": "Mg15Ta22O70", "method": "Quenched from the melt with the learned potential PET-MAD, which also gave the vibrations, and relaxed with its cell in r²SCAN (our DFT code). The gap with vibrations is from one snapshot, so its difference from the gap at rest is noisy. A gap is at Γ. It passes over one filled level for every 20 anions, and up to as many empty ones that are spread over fewer than ten atoms. The optical permittivity is from r²SCAN in VASP.", "check_against_measurements": {"summary": "Barriers for holes were compared with 18 photoemission values from three groups, mostly of simple oxides on GaN. A change of insulator within one group's values was 0.63 eV off, against 1.03 eV for predicting no change, but among the metal oxides alone it was hardly better than predicting no change. Barriers for electrons failed the same check (1.6 eV off, no better than no change), and oxynitrides, the interface's own dipole and the other properties are unchecked.", "properties": {"barrier for holes": {"bar": "missed, with an error in a change of 0.63 eV, where 0.5 was allowed and predicting no change gives 1.03", "least_change_taken_as_resolved": "0.65 eV"}}, "failed": {"barrier for electrons": "an error in a change of 1.63 eV, against a bar of 0.50 and 1.60 for predicting no change"}}, "known_limit": "Against 12 measured cases on GaN and SiC, ten of this method's conduction edges were within about 0.8 eV, as often high as low. MgO's was about 3 eV too low, and that of an oxide of Al and Ti 1.5 eV too high. So a change in the barrier for electrons between insulators was no better than predicting none.", "caveats": ["By our own rule, a cell is partly crystallised if its cations' strongest Bragg peak is over half a perfect crystal's. Glassy ones have 0.15 to 0.4 of it, and some lie between.", "The hybrid's gaps of these glasses can miss those of real films by about 2 eV either way. Silica's is 9.9 eV against a measured 8.9 (Afanas'ev and Stesmans, 2000), and MgO's barriers on GaN are 2.3 eV for holes and 0.1 for electrons, against a measured 1.2 and 2.8 (Supardan and colleagues, 2019)."], "quench_ps": 14.4, "partly_crystallised": false, "density_g_cm3": 6.372, "optical_permittivity_zz": 3.637, "gap_ev": {"r2scan": 3.776, "hse06": 4.845, "dielectric_dependent_pbe0": 5.847, "dielectric_dependent_pbe0_with_vibrations": 5.533}, "cations": {"Mg": {"anions_around": 4.933, "median_bond_angstrom": 2.05}, "Ta": {"anions_around": 5.773, "median_bond_angstrom": 1.975}}, "largest_force_left_ev_angstrom": 0.039, "structure_from_learned_potential": {"lattice_angstrom": [[11.244, 0.0, 0.0], [0.0, 11.244, 0.0], [0.0, 0.0, 11.244]], "sites_fractional": [["O", 0.9048, 0.0591, 0.4415], ["O", 0.0769, 0.2899, 0.0564], ["O", 0.6305, 0.6817, 0.8811], ["O", 0.8604, 0.4144, 0.6428], ["O", 0.2051, 0.5428, 0.2196], ["O", 0.8029, 0.57, 0.2293], ["Ta", 0.1647, 0.3766, 0.2027], ["Ta", 0.0004, 0.457, 0.9827], ["Ta", 0.842, 0.3132, 0.7802], ["O", 0.7093, 0.185, 0.0061], ["Ta", 0.9411, 0.9467, 0.9777], ["O", 0.1731, 0.7263, 0.0818], ["O", 0.2291, 0.1845, 0.7725], ["Ta", 0.1296, 0.1213, 0.0983], ["Ta", 0.5104, 0.401, 0.7493], ["O", 0.2712, 0.7395, 0.8509], ["Mg", 0.587, 0.0564, 0.959], ["O", 0.1591, 0.9539, 0.1336], ["O", 0.9919, 0.4317, 0.8066], ["O", 0.7096, 0.9787, 0.588], ["Mg", 0.8616, 0.2249, 0.0799], ["Mg", 0.8042, 0.7502, 0.2174], ["Ta", 0.0622, 0.9841, 0.5005], ["O", 0.055, 0.3897, 0.3573], ["O", 0.0047, 0.4665, 0.161], ["O", 0.1668, 0.5122, 0.9505], ["Ta", 0.7021, 0.4261, 0.2492], ["O", 0.47, 0.2285, 0.7228], ["O", 0.6344, 0.7674, 0.1655], ["O", 0.1548, 0.1979, 0.2489], ["Mg", 0.8656, 0.7303, 0.4967], ["O", 0.6797, 0.0119, 0.2685], ["O", 0.9776, 0.8482, 0.554], ["O", 0.7815, 0.8339, 0.3817], ["Ta", 0.7568, 0.9957, 0.4241], ["O", 0.0904, 0.0459, 0.9245], ["Mg", 0.579, 0.6286, 0.035], ["O", 0.1376, 0.4012, 0.6024], ["O", 0.6174, 0.0538, 0.7838], ["Mg", 0.1401, 0.2765, 0.4623], ["O", 0.2844, 0.1258, 0.0397], ["O", 0.0668, 0.6443, 0.7321], ["O", 0.7804, 0.1706, 0.6966], ["Ta", 0.9466, 0.5203, 0.3292], ["Ta", 0.3706, 0.0725, 0.4445], ["Mg", 0.7119, 0.4735, 0.5514], ["Mg", 0.3361, 0.9512, 0.0485], ["O", 0.952, 0.0793, 0.0901], ["O", 0.6758, 0.342, 0.8282], ["O", 0.4761, 0.0588, 0.5718], ["Ta", 0.7676, 0.9783, 0.7528], ["O", 0.6606, 0.4788, 0.0897], ["Ta", 0.136, 0.6843, 0.9215], ["Ta", 0.0203, 0.5044, 0.6491], ["O", 0.4697, 0.9259, 0.3674], ["O", 0.9298, 0.8419, 0.1109], ["O", 0.2256, 0.9841, 0.4504], ["O", 0.7784, 0.9618, 0.9357], ["O", 0.2872, 0.3715, 0.346], ["O", 0.5151, 0.7902, 0.6819], ["O", 0.1373, 0.9524, 0.6737], ["O", 0.9629, 0.6122, 0.97], ["Ta", 0.6427, 0.6983, 0.7187], ["Mg", 0.3727, 0.1431, 0.861], ["O", 0.6587, 0.1492, 0.4547], ["O", 0.7466, 0.6449, 0.5838], ["O", 0.9775, 0.5788, 0.4972], ["O", 0.3013, 0.3581, 0.1082], ["Ta", 0.6079, 0.1594, 0.6267], ["O", 0.0312, 0.8205, 0.8958], ["Mg", 0.0177, 0.8227, 0.7197], ["Ta", 0.3187, 0.6652, 0.2013], ["O", 0.217, 0.7687, 0.3038], ["O", 0.0644, 0.1416, 0.5769], ["O", 0.3477, 0.4154, 0.7897], ["O", 0.8092, 0.4481, 0.4005], ["O", 0.4027, 0.4337, 0.5691], ["O", 0.6205, 0.3269, 0.6056], ["O", 0.7956, 0.2968, 0.2225], ["Ta", 0.4148, 0.4523, 0.4093], ["O", 0.9354, 0.9869, 0.7739], ["O", 0.5813, 0.5381, 0.683], ["Mg", 0.2891, 0.3111, 0.6598], ["O", 0.9774, 0.6912, 0.2933], ["Ta", 0.6155, 0.3253, 0.0034], ["O", 0.5179, 0.451, 0.9182], ["O", 0.5056, 0.0223, 0.1135], ["O", 0.4121, 0.9758, 0.8937], ["O", 0.4264, 0.1562, 0.3098], ["O", 0.2931, 0.2047, 0.5141], ["Ta", 0.091, 0.0992, 0.7542], ["Mg", 0.3945, 0.8459, 0.7876], ["Ta", 0.082, 0.8184, 0.2258], ["Mg", 0.6032, 0.1706, 0.2894], ["O", 0.5788, 0.4261, 0.3755], ["Mg", 0.4058, 0.2151, 0.1389], ["O", 0.4049, 0.5976, 0.0745], ["O", 0.4033, 0.6057, 0.3422], ["O", 0.3962, 0.8212, 0.1551], ["O", 0.4847, 0.2245, 0.9718], ["O", 0.7782, 0.8138, 0.7391], ["O", 0.857, 0.3592, 0.9615], ["Mg", 0.3421, 0.4624, 0.9646], ["O", 0.5689, 0.3013, 0.1771], ["Ta", 0.54, 0.8992, 0.2207], ["O", 0.971, 0.2106, 0.8049], ["O", 0.0392, 0.9306, 0.3351]]}, "structure_after_r2scan": {"lattice_angstrom": [[11.395, -0.097, 0.264], [-0.097, 11.249, -0.055], [0.264, -0.055, 11.118]], "sites_fractional": [["O", 0.9049, 0.0604, 0.4392], ["O", 0.0927, 0.294, 0.0501], ["O", 0.6429, 0.6688, 0.8792], ["O", 0.8596, 0.4137, 0.644], ["O", 0.1969, 0.5455, 0.2143], ["O", 0.8009, 0.5717, 0.2426], ["Ta", 0.1634, 0.3791, 0.2009], ["Ta", 0.0055, 0.4488, 0.9825], ["Ta", 0.8454, 0.3114, 0.7825], ["O", 0.6932, 0.1818, 0.0153], ["Ta", 0.9451, 0.945, 0.9751], ["O", 0.1751, 0.7278, 0.075], ["O", 0.2315, 0.1918, 0.7699], ["Ta", 0.1247, 0.1235, 0.0976], ["Ta", 0.5259, 0.3901, 0.7629], ["O", 0.2692, 0.7434, 0.8379], ["Mg", 0.5681, 0.0627, 0.9564], ["O", 0.1542, 0.9541, 0.1233], ["O", 0.982, 0.4394, 0.8075], ["O", 0.7121, 0.9826, 0.5882], ["Mg", 0.8418, 0.2101, 0.0865], ["Mg", 0.8004, 0.7489, 0.217], ["Ta", 0.0622, 0.9879, 0.4916], ["O", 0.061, 0.3966, 0.3626], ["O", 0.9974, 0.4543, 0.1652], ["O", 0.1695, 0.5112, 0.9385], ["Ta", 0.7012, 0.4289, 0.259], ["O", 0.4831, 0.2181, 0.7407], ["O", 0.632, 0.7641, 0.167], ["O", 0.1447, 0.1992, 0.2498], ["Mg", 0.8668, 0.7344, 0.4944], ["O", 0.6827, 0.0093, 0.2628], ["O", 0.982, 0.8496, 0.5505], ["O", 0.7818, 0.8353, 0.3825], ["Ta", 0.7581, 0.9979, 0.4198], ["O", 0.0907, 0.0501, 0.919], ["Mg", 0.5813, 0.6241, 0.0359], ["O", 0.1343, 0.4032, 0.6034], ["O", 0.6215, 0.0411, 0.7884], ["Mg", 0.1499, 0.2784, 0.4571], ["O", 0.2828, 0.1278, 0.045], ["O", 0.0675, 0.6453, 0.7294], ["O", 0.78, 0.1696, 0.7039], ["Ta", 0.9485, 0.5189, 0.3313], ["Ta", 0.3734, 0.0737, 0.4513], ["Mg", 0.7112, 0.4653, 0.5502], ["Mg", 0.3351, 0.9541, 0.0556], ["O", 0.9503, 0.0816, 0.0899], ["O", 0.6836, 0.3453, 0.8426], ["O", 0.4716, 0.0539, 0.5823], ["Ta", 0.7741, 0.9759, 0.7541], ["O", 0.6671, 0.4795, 0.0967], ["Ta", 0.1373, 0.6824, 0.914], ["Ta", 0.0172, 0.5064, 0.6461], ["O", 0.472, 0.9251, 0.3729], ["O", 0.929, 0.8418, 0.1106], ["O", 0.2267, 0.9937, 0.4375], ["O", 0.7871, 0.9587, 0.9362], ["O", 0.2849, 0.3655, 0.3378], ["O", 0.5209, 0.7835, 0.6877], ["O", 0.1427, 0.9579, 0.6637], ["O", 0.9711, 0.6056, 0.9824], ["Ta", 0.6451, 0.6913, 0.7164], ["Mg", 0.3627, 0.1491, 0.8692], ["O", 0.6551, 0.1444, 0.4541], ["O", 0.7477, 0.6381, 0.5783], ["O", 0.9752, 0.5822, 0.498], ["O", 0.3035, 0.3633, 0.1065], ["Ta", 0.6092, 0.1473, 0.6318], ["O", 0.0331, 0.818, 0.892], ["Mg", 0.0311, 0.8249, 0.7132], ["Ta", 0.3142, 0.6694, 0.1957], ["O", 0.2085, 0.7699, 0.2995], ["O", 0.0692, 0.1443, 0.5691], ["O", 0.3632, 0.4103, 0.7904], ["O", 0.8167, 0.4326, 0.3994], ["O", 0.3792, 0.4541, 0.5513], ["O", 0.6236, 0.3181, 0.612], ["O", 0.7669, 0.2815, 0.2293], ["Ta", 0.4124, 0.4526, 0.3952], ["O", 0.941, 0.987, 0.7694], ["O", 0.5791, 0.5283, 0.6823], ["Mg", 0.2861, 0.3286, 0.6587], ["O", 0.9749, 0.6917, 0.292], ["Ta", 0.6085, 0.3259, 0.018], ["O", 0.5205, 0.4492, 0.9317], ["O", 0.5038, 0.0212, 0.1171], ["O", 0.407, 0.9815, 0.8948], ["O", 0.4313, 0.1544, 0.3144], ["O", 0.3009, 0.2105, 0.5196], ["Ta", 0.0965, 0.1034, 0.7476], ["Mg", 0.3957, 0.854, 0.7816], ["Ta", 0.0791, 0.8167, 0.2188], ["Mg", 0.6097, 0.1713, 0.282], ["O", 0.5844, 0.4434, 0.3899], ["Mg", 0.3954, 0.2216, 0.1511], ["O", 0.4018, 0.6054, 0.0637], ["O", 0.3978, 0.6038, 0.3274], ["O", 0.3956, 0.8238, 0.1584], ["O", 0.479, 0.2267, 0.981], ["O", 0.777, 0.8132, 0.7309], ["O", 0.8683, 0.341, 0.9682], ["Mg", 0.3425, 0.466, 0.9632], ["O", 0.5512, 0.3156, 0.1918], ["Ta", 0.5412, 0.899, 0.2217], ["O", 0.9782, 0.2159, 0.7916], ["O", 0.04, 0.9348, 0.3273]]}, "run_times": ["r²SCAN and HSE06 on the channel's crystal in our DFT code (4 atoms): 11 s on 16 vCPUs (Intel Xeon).", "melt, quench and vibrations of the glass with PET-MAD, 6 runs (107 atoms): 2,184 to 2,443 s each on 4 vCPUs (AMD EPYC).", "r²SCAN relaxation of the glass in our DFT code, 6 runs (107 atoms): 145 to 549 s each on 16 vCPUs (AMD EPYC, Intel Xeon).", "levels of the glass in our DFT code, once with HSE06 and twice with dielectric-dependent PBE0, 6 runs (107 atoms): 219 to 254 s each on 16 vCPUs (AMD EPYC).", "melt and quench of the insulator on the channel with PET-MAD, 10 runs (293 atoms): 754 to 2,366 s each on 16 vCPUs (AMD EPYC, Intel Xeon).", "r²SCAN relaxation of the stack in our DFT code, 10 runs (383 atoms): 491 to 1,265 s each on 16 vCPUs (AMD EPYC, Intel Xeon)."]}